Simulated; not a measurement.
{"formula": "Ag5MnCl8", "space_group": "I-4", "property": "orbital make-up of the electronic states", "method": {"name": "r²SCAN+U+rVV10 (U = 1.7 eV on Mn), with Löwdin's projections of the states", "program": "our DFT code", "known_error": "In our tests on eleven compounds of Cr to Ni, VASP's U, which acts on other orbitals than our DFT code's, gave the d states 1 to 9 points more of the valence edge, in one made the lowest empty state another band's, and moved the d states' centre up by up to 0.4 eV and the anion's p down by up to 0.6 in the five where those were compared, while another choice of orbitals often changes a share by 10 to 60% of itself."}, "notes": ["Our DFT code projects the states on free atoms' orbitals, made orthogonal by Löwdin's method, and our own script averages over energy, so counts and shares are approximate.", "A shell's centre is the mean energy of the middle 80% of its filled states, over all its element's atoms, and its marks are the means around their 10% and 90% points. Its count includes its share of the bonds, so a formally empty shell has one too.", "Energies are from the Fermi level, and states are counted down to −12 eV, or −17 for Cl 3p. A shell may have gaps between its marks, so its centre is a mean and needn't be a level. Weight in a distant band can pull a mark far out, and the centre too.", "The U lowers the filled states of the shell that it acts on and raises the empty ones, so these figures depend on its size.", "Densities of states are of both spins, and are converged to about 5%, except beside narrow peaks and in dips. Those at the Fermi level are averaged over about 0.1 eV, so beside a steep edge they take in its tail.", "The rest of the states lies in shells that aren't named, such as most elements' outer s, or in no orbital, as between the atoms. Most metals' empty p shells aren't projected on, so their neighbours' counts and shares take in part of that weight.", "The remaining notes are on the crystal's structure and ground state.", "r²SCAN+U+rVV10 can choose the wrong magnetic order, or give one to a crystal that really has none."], "caution": "The crystal's structure or ground state is in some doubt; see the notes after the results.", "values": {"filled_shells": {"Ag 4d": {"electrons_per_atom": 9.8, "centre_eV": -2.36, "lower_mark_eV": -4.1, "upper_mark_eV": -0.9}, "Mn 3d": {"electrons_per_atom": 5.2, "centre_eV": -3.79, "lower_mark_eV": -5.0, "upper_mark_eV": -1.9}, "Cl 3p": {"electrons_per_atom": 5.6, "centre_eV": -3.16, "lower_mark_eV": -4.8, "upper_mark_eV": -0.8}}, "states_at_the_fermi_level_per_eV_per_atom": 0.53, "mean_states_per_eV_per_atom_in_ranges_from_the_fermi_level": {"−1.5 to 0 eV": 0.92, "−0.3 to 0 eV": 0.74, "0 to 0.3 eV": 0.24, "0 to 1.5 eV": 0.047}, "shares_at_the_fermi_level_percent": {"Cl 3p": 53, "Ag 4d": 46, "the rest": 1}, "states_at_the_fermi_level_per_eV_per_atom_of_its_element": {"Ag 4d": 0.67, "Mn 3d": 0.016, "Cl 3p": 0.49}}, "structure": {"cell": {"a": 8.681, "c": 8.13}, "sites": [["Ag", "2a", 0, 0, 0], ["Ag", "8g", 0.2414, 0.3108, 0.8742], ["Mn", "2c", 0, 0.5, 0.25], ["Cl", "8g", 0.033, 0.7683, 0.3408], ["Cl", "8g", 0.0476, 0.714, 0.9104]], "relaxed_in": "r²SCAN+U+rVV10 (U = 1.7 eV on Mn)", "starting_structure": "a calculated one from the Alexandria database"}, "ground_state": {"method": "r²SCAN+U+rVV10", "program": "our DFT code", "energy_above_hull_meV_per_atom": 39, "magnetic_order": "ferromagnetic", "kind_of_order_is_decided_in_this_method": false}, "notes_on_the_results": {"notes": ["Within 1.5 eV of the Fermi level the density of states, per eV and atom and averaged over about 0.1 eV, is highest (1.27) at −1.20 eV. Within 1.5 eV of the Fermi level it is lowest (0.000) at +1.35 eV.", "The remaining notes are on the crystal's structure and ground state.", "The crystal's relaxation moved far from the starting structure.", "The magnetic order is undecided, since the lowest states are too close to rank with confidence. The spins lie 7.4 Å or more apart and hardly couple, so they would be paramagnetic at all but the lowest temperatures.", "The electrons with a U may settle in several states, and this is the lowest that a search found in this cell.", "The ground state's Fermi level lies about 0.2 eV below a gap of about 2.3 eV, with 1 hole between them for every 14 atoms.", "The crystal comes out as a metal with its U, which suits insulators: a U favours moments, and an order of charges or orbitals that would open a gap can be missed."]}, "run_times": {"this_property": ["Our DFT code, r²SCAN+U+rVV10 single point with density of states (14 atoms, 6×6×6 k-mesh, 11×11×11 k-mesh for the density of states, spin-polarised): 3.5 min on 16 vCPUs (Intel Xeon)."]}}